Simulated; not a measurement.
{"formula": "ZrRh4Zn2Ga", "space_group": "P4/mmm", "property": "optical response and colour of a metal", "method": {"name": "r²SCAN", "program": "dft", "known_error": "In our tests on 21 metals, its reflectance near 633 nm missed the measured one by 4 percentage points in the median, but by 19 to 28 in copper, TiN and AuAl₂, and in an earlier test by 38 in VN."}, "notes": ["The spectrum is that of independent particles, without local fields or spin–orbit coupling. The free electrons' damping isn't calculated, but taken as 0.1 eV. The transitions between bands are smeared by 0.1 eV, and their lifetimes, which would smooth peaks and dips, are left out.", "A reflectance is a flat surface's at normal incidence, and the colour is that of its mirror reflection in daylight. They and ε are means over polarisations. The film is free-standing and has that mean ε, and the sunlight is AM1.5G. The sphere is far smaller than the wavelength, and a value for a range is a mean over photon energy. The dip is the lowest clear local minimum from 390 to 750 nm, and its place is only rough.", "The lowest plasmon is taken as the first energy at which ε₁ rises through zero with an ε₂ under 2, or under 5 if that zero is sharp. The strongest peak of energy loss can lie far higher. Over 8 eV ε₁ often grazes zero, so the plasmon can be many eV wide, and another zero could have counted. Its energy hasn't been tested against measurement."], "structure": {"cell": {"a": 4.293, "c": 6.212}, "sites": [["Zr", "1a", 0, 0, 0], ["Rh", "4i", 0, 0.5, 0.2639], ["Zn", "1b", 0, 0, 0.5], ["Zn", "1c", 0.5, 0.5, 0], ["Ga", "1d", 0.5, 0.5, 0.5]], "relaxed_in": "r²SCAN", "starting_structure": "a calculated one from the Open Quantum Materials Database"}, "values": {"unscreened_plasma_energy_of_free_electrons_eV": 3.84, "polarisation_of_plasmon_and_onset": "none, as they are those of the mean ε", "lowest_plasmon_eV": 13.92, "interband_onset_eV": null, "reflectance_percent": {"450 nm": 51, "550 nm": 53, "633 nm": 48, "650 nm": 48}, "permittivity_at_633_nm": {"ε1": 9.7, "ε2": 19}, "dip_in_reflectance": {"wavelength_nm": 650, "reflectance_percent": 48}, "interband_ε2": {"0.5 eV": 25, "0.75 eV": 26, "1 eV": 23, "1.25 eV": 24, "1.5 eV": 24, "2 eV": 20, "3 eV": 18, "5 eV": 9.1}, "colour_CIELAB": {"L*": 77, "a*": -3, "b*": 0, "C*": 3}, "sunlight_absorbed_by_an_opaque_piece_percent": 47, "daylight_through_a_10_nm_film_percent": 20, "width_of_hyperbolic_range_eV": 0.0, "absorption_of_a_small_sphere_in_water_um2_per_um3": {"400 to 700 nm": 11, "700 to 1350 nm": 4.9}, "mean_interband_ε2_from_800_to_2500_nm": 24}, "ground_state": {"method": "r²SCAN", "program": "dft", "energy_above_hull_meV_per_atom": 0, "magnetic_order": "none"}, "notes_on_the_results": {"notes": ["The free electrons' plasma energy is 3.84 eV (3.8 across c and 3.9 along c). The mean ε₁ first rises through zero at 0.72 eV, but with an ε₂ of 30 that is too damped to count as a plasmon. The lowest zero that is sharp, or has little loss, is the plasmon at 13.92 eV.", "Up to 8 eV, the mean ε₂ of the transitions between bands has a local peak of 22 at 2.2 eV. It is already over 1 at 0.3 eV, the lowest energy that is looked at, so no onset is given. A clear window, in which it stays under 1 just above the plasmon, is looked for only where the plasmon lies under 5 eV.", "At 633 nm, depending on the polarisation, it reflects 50% across c and 44% along c, a contrast of 7 points by the unrounded values.", "The absorption of a small sphere of it in water has no strong, clear peak between 0.5 and 5 eV, but rises to 50 μm² per μm³ by 5 eV. The sphere's plasmon needs ε₁ near −3.5 and a small ε₂.", "From 2.74 eV to 3.63 eV, ε₁ is negative for one polarisation and positive for another, and that is the widest of several such stretches. But to count as hyperbolic it has to be larger in size than ε₂ in both, and no such range is 0.05 eV wide. Within that stretch it comes nearest at 2.91 eV, where ε is 4.3 + 18i across c and −5.1 + 22i along c."]}, "run_times": {"this_property": ["r²SCAN single point with independent-particle optics (8 atoms, 490 k-points, 61 empty bands): 30 min on 4 vCPUs (AMD EPYC)."]}}